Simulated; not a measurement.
{"formula": "EuIr4In2Ge4", "space_group": "I-42m", "property": "relaxed structure and formation energy", "method": {"name": "r²SCAN", "program": "our DFT code", "known_error": "On alloys and other crystals with few anions or none in our tests, it missed measured formation enthalpies by 0.05 eV per atom and volumes by 1.5% on average. Its competing phases and elements may have used one too. Put on one zero, their energies agreed within 0.13 meV per atom in nine of ten, but about one magnetic run in fifty ended in another state."}, "notes": ["A learned potential took the relaxation's first steps, and DFT finished it. No distortion of lower symmetry was looked for, except any that an order of spins or orbitals brings, so the crystal may be unstable against one.", "The values with spin–orbit coupling rest on a further run, with no atom moved and the spins started along c. All the others leave it out. In our tests on six compounds, our DFT code and VASP differed by 0.01 eV per atom on average in the coupling's effect on the formation energy.", "The hull is built from a list of measured and predicted phases of these elements, in the same method. Most of those were relaxed by a learned potential and then loosely by DFT, which in a few left the potential's cell as it was.", "In our tests the cohesive energies of 22 transition metals missed by 0.4 eV per atom on average, and a compound carries its elements' errors in proportion.", "Our list of phases has no other structure of this formula, so none was compared.", "r²SCAN puts Eu's filled 4f levels too high, which narrows the gap of a compound of divalent Eu or closes it, and its volume can be 5% too small.", "Its gap is called direct or indirect in the zone of the magnetic cell, which is twice as large as the crystal's primitive cell and folds its bands.", "In an intermetallic compound, boride, carbide or silicide of a transition metal, the gap in r²SCAN can be too wide as well as too narrow.", "r²SCAN can choose the wrong magnetic order, or give one to a crystal that really has none."], "values": {"formation_energy_eV_per_atom": -0.56, "energy_above_hull_meV_per_atom": 0, "cohesive_energy_eV_per_atom": 5.2, "band_gap_eV": 0.09, "gap_is_direct": false, "least_direct_gap_eV": 0.24, "density_g_per_cm3": 11.4, "volume_Å3_per_atom": 19.08, "magnetic_order": "antiferromagnetic", "kind_of_order_is_decided_in_this_method": true, "net_moment_μB_per_formula_unit": 0.0, "formation_energy_with_spin_orbit_eV_per_atom": -0.543, "band_gap_with_spin_orbit_eV": 0.0, "dimensions_of_bonding": 3, "is_polar": false, "nearest_neighbours_Å": {"Ir–Ge": 2.37, "Ir–In": 2.76, "Eu–Ge": 3.21}, "neighbours": {"Eu": "8 Ge (4 at 3.21 and 4 at 3.55 Å), 4 Ir at 3.46 Å and 4 In at 3.47 Å", "Ir": "4 Ge (1 at 2.37, 2 at 2.50 and 1 at 2.59 Å), 2 In at 2.76 Å, 3 Ir (2 at 2.84 and 1 at 3.12 Å) and 1 Eu at 3.46 Å", "In": "4 Ir at 2.76 Å, 4 Ge at 3.05 Å and 2 Eu at 3.47 Å", "Ge": "4 Ir (1 at 2.37, 2 at 2.50 and 1 at 2.59 Å), 2 In at 3.05 Å, 2 Eu at 3.21 and 3.55 Å and 1 Ge at 3.57 Å"}, "lowest_mixture_of_other_formulas": [{"formula": "EuIr2Ge2", "space_group": "I4/mmm", "share_of_atoms": 0.414, "formation_energy_eV_per_atom": -0.778, "structure_is_from": "the Materials Project"}, {"formula": "Ir4Ge5", "space_group": "P-4c2", "share_of_atoms": 0.255, "formation_energy_eV_per_atom": -0.355, "structure_is_from": "the Materials Project"}, {"formula": "IrIn3", "space_group": "Pnma", "share_of_atoms": 0.242, "formation_energy_eV_per_atom": -0.269, "structure_is_from": "the Materials Project"}, {"formula": "EuIr3Ge7", "space_group": "R-3c", "share_of_atoms": 0.089, "formation_energy_eV_per_atom": -0.446, "structure_is_from": "the Materials Project"}], "energy_above_that_mixture_meV_per_atom": -43}, "measured": ["Measured: band gap 0.26 eV (optical)."], "structure": {"cell": {"a": 6.941, "c": 8.714}, "sites": [["Eu", "2a", 0, 0, 0], ["Ir", "8i", 0.1592, 0.1592, 0.3978], ["In", "4c", 0, 0.5, 0], ["Ge", "8i", 0.1817, 0.1817, 0.694]], "relaxed_in": "r²SCAN", "before_relaxation": {"source": "a calculated one from the Materials Project", "space_group": "I-42m", "cell": {"a": 7.014, "c": 8.828}, "sites": [["Eu", "2a", 0, 0, 0], ["Ir", "8i", 0.1576, 0.1576, 0.398], ["In", "4c", 0, 0.5, 0], ["Ge", "8i", 0.1827, 0.1827, 0.6944]]}}, "notes_on_the_results": {"notes": ["The formation energy is relative to distorted bcc Eu (antiferromagnetic in r²SCAN), fcc Ir, tetragonal In and diamond Ge.", "The relaxed crystal is itself among the listed phases, one from the Materials Project, and the Materials Project or the COD lists a sample in its space group.", "With spin–orbit coupling it has no gap, as the valence and conduction bands touch."]}, "run_times": {"relaxation_and_ground_state": ["Our DFT code, r²SCAN single point, 4 runs (11 atoms, spin-polarised): from 20 s (75 k-points) to 42 s (6×6×6 k-mesh) on 4 vCPUs, summing to 2.0 min.", "Our DFT code, r²SCAN single point, 5 runs (spin-polarised): from 17 s (11 atoms, 432 k-points) to 48 s (22 atoms, 216 k-points) on 16 vCPUs (AMD EPYC), summing to 2.7 min.", "Our DFT code, r²SCAN relaxation (11 atoms, 192 k-points, spin-polarised, 6 steps): 48 s on 4 vCPUs (AMD EPYC 9R45).", "Our DFT code, r²SCAN single point with band energies, 3 runs (22 atoms, spin-polarised): from 30 s (64 k-points, bands at 12 k-points) to 1.9 min (216 k-points, bands at 79 k-points) on 16 vCPUs (AMD EPYC), summing to 3.3 min.", "Our DFT code, r²SCAN+SOC single point with band energies (22 atoms, 64 k-points, bands at 12 k-points): 9.8 min on 16 vCPUs (AMD EPYC).", "Together these used 4.4 vCPU-hours."]}}